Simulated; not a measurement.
{"title": "On CaF₂(111), one Ca atom takes 1 OCH₃ in exchange for the surface's halide", "sort": "ligand exchange", "process": "A model of a step in thermal atomic layer etching. Materials and reagents are varied systematically, so this pair needn't be a known or workable etch.", "surface": "CaF₂(111). The reacting atom is one of the top Ca atoms, chosen for its low coordination. It starts with 7 F as neighbours, of which no F is terminal.", "notation": "Each energy is that of its equation's right side less the left, so it's negative where energy is released. What isn't in square brackets is a gas.", "series": [{"series": "On fluorides and fluorinated surfaces, a metal atom takes 1 OCH₃ in exchange for the surface's halide", "what_changes": "the surface", "here": "CaF₂(111)"}, {"series": "On the (111) face of a fluorite difluoride, a metal atom takes 1 OCH₃ in exchange for the surface's halide", "what_changes": "the compound", "here": "CaF₂"}, {"series": "On CaF₂(111), one Ca atom takes 1 of an anionic ligand in exchange for the surface's halide", "what_changes": "the ligand", "here": "OCH₃"}, {"series": "On CaF₂(111), one Ca atom takes one OCH₃ after another", "what_changes": "their number", "here": 1}], "method": {"slab": "The slab was cut from the crystal, at r²SCAN+rVV10's lattice, as a stoichiometric and nonpolar one whose ending the learned potential PET-MAD chose. Both its sides were relaxed in r²SCAN+rVV10 before its lowest atoms were held. For this record DFT relaxed all but the 24 held atoms of the slab's 108 (Ca₃₆F₇₂), in a periodic cell of 13.27 by 13.27 Å at 60° (1.52 nm²) that is 27.5 Å high.", "dft": "Plane-wave PAW DFT in our DFT code, with a cutoff of 570 eV (around which the plane waves fade out), the Γ point alone, Gaussian smearing of 0.02 eV and a dipole correction. Each gas is one molecule in a box, at the same cutoff. Structures were converged on r²SCAN+rVV10's own forces, to 0.03 eV/Å unless a doubt says otherwise, by our optimiser, in which a learned potential only chooses the next point. Each energy is then a single point with a search for lower electronic states, magnetic ones included. The values in HSE06-D3(BJ), rev-vdW-DF2, RPBE and ωB97M-V are such single points on r²SCAN+rVV10's structures, and not those methods' own minima or saddles. RPBE has no dispersion term, so can put a state that dispersion binds, as it does a large adsorbed molecule, far too high.", "search": "Each changed surface was searched with the potential PET-MAD-S 1.6, learned from r²SCAN without spin, with D3(BJ) added, in 144 to 480 relaxations from random starts, short hot dynamics, ligands placed anew and hops of anions. Only forms in which every ligand is whole and bonded to the reacting atom, and no other metal atom has moved by over 1.6 Å, were counted. Those counts include a deeper search, from new starts and with more moves of anions, for the surface without its Ca atom and 2 F. The vacancy was also searched without the limit on moves, which gained 0.1 eV at most. Molecules' shapes and spins were searched with the learned potential OrbMol-v2. DFT relaxed the lowest one or few of each, and its own lowest is given. A lower form may exist.", "crystal": "The bulk crystal is CaF₂ in the space group Fm-3m, relaxed in r²SCAN+rVV10, with a 7×7×7 mesh of k-points."}, "known_errors": ["This sort missed our check against the temperatures at which chlorosilanes and TiCl₄ begin to etch fluoride powders, which tests only an order. Over 17 cases, the energy of an atom's whole removal from one flat face in r²SCAN+rVV10 put 28 of 38 like pairs (74%) in the measured order, where the mark was 75% and chance gives 50%. Those cases rest on seven slabs, and no other ligand or sort of surface was tested.", "A search with twice the effort and another seed led DFT to a form of one of the changed surfaces over 0.1 eV lower in 11 of 46 repeated cases (by up to 1.33 eV). Those repeats were made without any deeper search. On halides, slabs with 1.5 to 2.1 times the atoms changed 12 cases' energies by 0.076 eV on average (2.1% of their mean size), and by at most 0.22. VASP, on the same structures and where it found the same total moments, changed 26 cases' energies by 0.035 eV on average (1.3% of their mean size), and by at most 0.18. A finer k-mesh changed 24 cases' energies by 0.007 eV on average (0.2% of their mean size), and by at most 0.08.", "With two or more ligands on the atom, one search alone can miss a far lower form. ", "Molecules and crystals passed our check of the changes between like cases, against measured or tabulated enthalpies, which include the vibrations that these energies lack. r²SCAN+rVV10's mean errors, with their shares of the enthalpies' mean size, were 0.17 eV (5%) for 19 sublimations of halides, 0.10 eV (9%) for 13 gaseous dimers and adducts, 0.31 eV (33%) for 9 gas reactions that each exchange two to four F for Cl (half of it from InF₃ alone) and 0.33 eV (35%) for 4 reactions that form gaseous acetylacetonates. In the first two groups its values mostly lie above the enthalpies. On r²SCAN+rVV10's structures the four shares were 4, 8, 50 and 52% in HSE06-D3(BJ); 11, 10, 39 and 46% in rev-vdW-DF2; 43, 42, 41 and 53% in RPBE; 4, 5, 35 and 24% in ωB97M-V.", "Energies are electronic ones, extrapolated to no smearing, with no zero-point, thermal or entropy terms and no spin–orbit coupling. They hold for this slab and coverage, and the slab's size wasn't varied for this case.", "These are differences between minima. No barrier was calculated, nor any decomposition of the ligands, and each gas is the one written molecule, though some would condense or form larger ones."], "values": [{"quantity": "energy to take up the last ligand from its acid", "definition": "[the starting surface] + CH₃OH → [the surface with 1 OCH₃ on its Ca atom and 1 F fewer] + HF", "eV": {"r²SCAN+rVV10": 0.82, "HSE06-D3(BJ)": 0.7, "rev-vdW-DF2": 0.75, "RPBE": 0.89, "ωB97M-V": 0.8}, "agreement": "The 4 methods with dispersion agree on the sign, and span 0.12 eV, or 15% of r²SCAN+rVV10's value. RPBE, without dispersion, has the same sign as r²SCAN+rVV10."}, {"quantity": "energy for the atom to leave with its ligands", "definition": "[the surface with 1 OCH₃ on its Ca atom and 1 F fewer] → [the surface without its Ca atom and 2 F] + CaF(OCH₃)", "eV": {"r²SCAN+rVV10": 6.39, "HSE06-D3(BJ)": 6.38, "rev-vdW-DF2": 5.81, "RPBE": 4.54, "ωB97M-V": 6.51}, "agreement": "The 4 methods with dispersion agree on the sign, and span 0.70 eV, or 11% of r²SCAN+rVV10's value. RPBE, without dispersion, has the same sign as r²SCAN+rVV10."}, {"quantity": "energy for the atom to leave as its plain halide", "definition": "[the starting surface] → [the surface without its Ca atom and 2 F] + CaF₂", "eV": {"r²SCAN+rVV10": 6.55, "HSE06-D3(BJ)": 6.46, "rev-vdW-DF2": 5.92, "RPBE": 4.75, "ωB97M-V": 6.66}, "agreement": "The 4 methods with dispersion agree on the sign, and span 0.74 eV, or 11% of r²SCAN+rVV10's value. RPBE, without dispersion, has the same sign as r²SCAN+rVV10."}, {"quantity": "energy of the whole removal from this site", "definition": "[the starting surface] + CH₃OH → [the surface without its Ca atom and 2 F] + CaF(OCH₃) + HF", "eV": {"r²SCAN+rVV10": 7.22, "HSE06-D3(BJ)": 7.09, "rev-vdW-DF2": 6.57, "RPBE": 5.43, "ωB97M-V": 7.31}, "agreement": "The 4 methods with dispersion agree on the sign, and span 0.74 eV, or 10% of r²SCAN+rVV10's value. RPBE, without dispersion, has the same sign as r²SCAN+rVV10."}, {"quantity": "energy of the whole removal from the bulk crystal", "definition": "[one Ca atom's share of the bulk crystal] + CH₃OH → CaF(OCH₃) + HF", "eV": {"r²SCAN+rVV10": 5.28, "HSE06-D3(BJ)": 5.2, "rev-vdW-DF2": 4.77, "RPBE": 3.88, "ωB97M-V": 5.25}, "agreement": "The 4 methods with dispersion agree on the sign, and span 0.51 eV, or 10% of r²SCAN+rVV10's value. RPBE, without dispersion, has the same sign as r²SCAN+rVV10."}, {"quantity": "energy to take up the last ligand from another reagent", "definition": "[the starting surface] + Si(CH₃)₃(OCH₃) → [the surface with 1 OCH₃ on its Ca atom and 1 F fewer] + SiF(CH₃)₃", "eV": {"r²SCAN+rVV10": 0.28, "HSE06-D3(BJ)": 0.2, "rev-vdW-DF2": 0.25, "RPBE": 0.28, "ωB97M-V": 0.28}, "agreement": "The 4 methods with dispersion agree on the sign, and span 0.08 eV, or 29% of r²SCAN+rVV10's value. RPBE, without dispersion, has the same sign as r²SCAN+rVV10."}, {"quantity": "energy of the whole removal from this site by that reagent", "definition": "[the starting surface] + Si(CH₃)₃(OCH₃) → [the surface without its Ca atom and 2 F] + CaF(OCH₃) + SiF(CH₃)₃", "eV": {"r²SCAN+rVV10": 6.67, "HSE06-D3(BJ)": 6.58, "rev-vdW-DF2": 6.06, "RPBE": 4.82, "ωB97M-V": 6.79}, "agreement": "The 4 methods with dispersion agree on the sign, and span 0.73 eV, or 11% of r²SCAN+rVV10's value. RPBE, without dispersion, has the same sign as r²SCAN+rVV10."}], "states": {"about": "All of these are r²SCAN+rVV10's, unless a key names another method. An atom's number is its place in the cell, and a bonded neighbour is any atom within about 1.3 times the sum of the covalent radii. A slab's gap and edges are those of the whole thin slab at its k-points, surface states and underside included, so they aren't the material's own. Where a molecule has no bound empty level, its LUMO is a state of its box. The dipole is the whole cell's, and is positive where its positive end is on top. Numbers differ from state to state. Positions are those of the reacting atom, its ligands and their bonded neighbours, or of the atoms around a vacancy, with the vacuum along +z.", "each": [{"state": "the starting surface", "formula": "Ca₃₆F₇₂", "bonded_neighbours_Å": {"Ca16": "F64 2.33, F96 2.35, F65 2.35, F86 2.35, F84 2.35, F67 2.35, F87 2.35"}, "bonds_that_tie_it_to_the_surface_Å": {"Ca16": [2.33, 2.35, 2.35, 2.35, 2.35, 2.35, 2.35]}, "bader_charges_e": {"Ca16": 1.7}, "gap_eV": {"r²SCAN+rVV10": 7.54, "HSE06-D3(BJ)": 8.63}, "band_edges_from_the_vacuum_eV": {"r²SCAN+rVV10": {"highest_filled": -8.5, "lowest_empty": -0.96}, "HSE06-D3(BJ)": {"highest_filled": -9.56, "lowest_empty": -0.93}}, "dipole_e_Å": 0.03, "positions_Å": "Ca16 9.95 9.58 13.05; F64 9.95 9.58 10.71; F65 7.74 9.58 12.25; F67 11.06 7.66 12.26; F84 11.06 11.49 12.26; F86 8.85 7.66 13.84; F87 12.16 9.58 13.84; F96 8.85 11.49 13.85"}, {"state": "the surface with 1 OCH₃ on its Ca atom and 1 F fewer", "formula": "Ca₃₆CH₃OF₇₁", "bonded_neighbours_Å": {"Ca16": "F64 2.34, F65 2.34, F84 2.34, F86 2.35, F87 2.35, F67 2.35, O108 2.43"}, "bonds_that_tie_it_to_the_surface_Å": {"Ca16": [2.34, 2.34, 2.34, 2.35, 2.35, 2.35]}, "ligands'_bonds_to_metal_atoms_Å": ["OCH₃: O108–Ca16 2.43, O108–Ca33 2.43, O108–Ca36 2.43"], "rise_from_its_starting_place_Å": 0.0, "bader_charges_e": {"Ca16": 1.69, "O108": -1.29, "sum over the ligands": -0.81}, "gap_eV": {"r²SCAN+rVV10": 5.42, "HSE06-D3(BJ)": 6.27}, "band_edges_from_the_vacuum_eV": {"r²SCAN+rVV10": {"highest_filled": -6.33, "lowest_empty": -0.92}, "HSE06-D3(BJ)": {"highest_filled": -7.17, "lowest_empty": -0.9}}, "dipole_e_Å": 0.09, "positions_Å": "Ca16 9.95 9.58 13.05; Ca33 9.95 13.40 13.05; Ca36 6.63 11.49 13.05; F64 9.95 9.57 10.71; F65 7.75 9.59 12.25; F67 11.06 7.65 12.26; F84 11.04 11.49 12.25; F86 8.84 7.66 13.85; F87 12.16 9.58 13.85; O108 8.85 11.49 14.06; C109 8.85 11.51 15.47; H110 8.38 10.61 15.90; H111 9.87 11.55 15.88; H112 8.31 12.37 15.88"}, {"state": "CH₃OH", "formula": "CH₄O", "bonded_neighbours_Å": {"H1": "O2 0.96"}, "bader_charges_e": {"H1": 0.56, "O2": -1.11}}, {"state": "HF", "formula": "HF", "bonded_neighbours_Å": {"H1": "F2 0.92"}, "bader_charges_e": {"H1": 0.72, "F2": -0.72}}, {"state": "the surface without its Ca atom and 2 F", "formula": "Ca₃₅F₇₀", "other_starts_relaxed_by_dft_lie_higher_by_eV": [0.26, 0.45], "bonded_neighbours_Å": {"F64": "Ca30 2.25, Ca35 2.25, Ca14 2.38", "F63": "Ca14 2.24, Ca31 2.25, Ca15 2.25", "F66": "Ca21 2.21, Ca23 2.29, Ca15 2.33", "F83": "Ca32 2.21, Ca33 2.29, Ca31 2.33", "F93": "Ca33 2.21, Ca23 2.21", "Ca23": "F93 2.21, F66 2.29, F84 2.37, F37 2.38, F44 2.39, F48 2.43, F86 2.49", "Ca33": "F93 2.21, F83 2.29, F85 2.37, F72 2.38, F44 2.39, F70 2.43, F92 2.49", "Ca35": "F71 2.22, F64 2.25, F74 2.26, F87 2.30, F78 2.31, F90 2.33"}, "gap_eV": {"r²SCAN+rVV10": 6.36, "HSE06-D3(BJ)": 7.39}, "dipole_e_Å": 0.2, "positions_Å": "Ca23 -0.04 7.70 13.10; Ca33 -0.04 11.45 13.10; Ca35 6.43 11.42 12.96; F63 9.95 9.58 10.56; F64 7.56 9.57 12.35; F66 -2.18 7.48 12.32; F83 -2.18 11.68 12.31; F93 -0.58 9.58 14.14"}, {"state": "CaF(OCH₃)", "formula": "CaCH₃OF", "bonded_neighbours_Å": {"Ca1": "F2 2.00, O3 2.01"}, "bader_charges_e": {"Ca1": 1.63, "F2": -0.83, "O3": -1.33}, "homo_lumo_gap_eV": {"r²SCAN+rVV10": 4.11, "HSE06-D3(BJ)": 4.56}, "positions_Å": "Ca1 8.74 6.67 9.81; F2 8.39 6.61 11.78; O3 8.43 7.62 8.07; C4 8.14 8.38 6.94; H5 8.81 8.16 6.11; H6 7.11 8.21 6.59; H7 8.22 9.46 7.14"}, {"state": "CaF₂", "formula": "CaF₂", "bonded_neighbours_Å": {"Ca1": "F3 1.98, F2 1.98"}, "bader_charges_e": {"Ca1": 1.65, "F3": -0.82}}, {"state": "Si(CH₃)₃(OCH₃)", "formula": "SiC₄H₁₂O", "bonded_neighbours_Å": {"Si1": "O14 1.65, C6 1.86, C10 1.87, C2 1.87"}, "bader_charges_e": {"Si1": 3.05, "C10": -0.73, "O14": -1.42}}, {"state": "SiF(CH₃)₃", "formula": "SiC₃H₉F", "bonded_neighbours_Å": {"Si1": "F2 1.61, C11 1.86, C3 1.86, C7 1.86"}, "bader_charges_e": {"Si1": 3.06, "F2": -0.88, "C11": -0.75}}]}, "run_times": ["r²SCAN+rVV10 relaxation in our DFT code, with the learned potential PET-MAD choosing the steps, 8 runs (105 to 112 atoms): 29 to 72 s each on 16 vCPUs (AMD EPYC).", "r²SCAN+rVV10 single point in our DFT code, with a search for lower electronic states, 8 runs (105 to 112 atoms): 48 to 109 s each on 16 vCPUs (AMD EPYC, Intel Xeon 6975P-C).", "search for low forms with the learned potential PET-MAD and D3(BJ), 5 runs (105 to 112 atoms): 1,077 to 3,940 s each on 16 vCPUs (AMD EPYC, Intel Xeon).", "search for low forms with the learned potential PET-MAD and D3(BJ) (108 atoms): 2,636 s on 32 vCPUs (AMD EPYC).", "rev-vdW-DF2 single point in our DFT code, with a search for lower electronic states, 4 runs (105 to 112 atoms): 33 to 77 s each on 16 vCPUs (AMD EPYC, Intel Xeon 6975P-C).", "RPBE single point in our DFT code, with a search for lower electronic states, 4 runs (105 to 112 atoms): 28 to 51 s each on 16 vCPUs (AMD EPYC).", "HSE06-D3(BJ) single point in our DFT code, with a search for lower electronic states, 2 runs (108 to 112 atoms): 13 to 19 s each on one H100.", "ωB97M-V single point in our DFT code, with a search for lower electronic states, 3 runs (105 to 108 atoms): 31 to 35 s each on one H200.", "ωB97M-V single point in our DFT code, with a search for lower electronic states (112 atoms): 47 s on one H100.", "search for a molecule's low forms with the learned potential OrbMol-v2, 6 runs (2 to 18 atoms): 8 to 34 s each on 8 vCPUs (AMD EPYC, Intel Xeon).", "r²SCAN+rVV10 relaxation of a molecule in our DFT code, with the learned potential OrbMol-v2 choosing the steps, 6 runs (2 to 18 atoms): 12 to 91 s each on 16 vCPUs (AMD EPYC, Intel Xeon).", "r²SCAN+rVV10 single point of a molecule in our DFT code, with a search for lower electronic states, 6 runs (2 to 18 atoms): 32 to 113 s each on 8 vCPUs (AMD EPYC, Intel Xeon).", "rev-vdW-DF2 single point of a molecule in our DFT code, with a search for lower electronic states, 6 runs (2 to 18 atoms): 18 to 72 s each on 8 vCPUs (AMD EPYC, Intel Xeon).", "RPBE single point of a molecule in our DFT code, with a search for lower electronic states, 6 runs (2 to 18 atoms): 9 to 45 s each on 8 vCPUs (AMD EPYC, Intel Xeon).", "HSE06-D3(BJ) single point of a molecule in our DFT code, with a search for lower electronic states, 4 runs (2 to 14 atoms): 19 to 38 s each on 8 vCPUs (AMD EPYC).", "ωB97M-V single point of a molecule in our DFT code, with a search for lower electronic states, 3 runs (2 to 6 atoms): 57 to 80 s each on 8 vCPUs (AMD EPYC).", "HSE06-D3(BJ) single point in our DFT code, with a search for lower electronic states, 2 runs (105 atoms): 15 to 19 s each on one H200.", "HSE06-D3(BJ) single point of a molecule in our DFT code, with a search for lower electronic states (7 atoms): 12 s on one H100.", "ωB97M-V single point of a molecule in our DFT code, with a search for lower electronic states (7 atoms): 17 s on one H100.", "HSE06-D3(BJ) single point of a molecule in our DFT code, with a search for lower electronic states (18 atoms): 10 s on one H200.", "ωB97M-V single point of a molecule in our DFT code, with a search for lower electronic states, 2 runs (14 to 18 atoms): 18 to 20 s each on one H200.", "a run of our DFT code that needed more memory (14 atoms): 55 s on 8 vCPUs (AMD EPYC).", "r²SCAN+rVV10 single point of the bulk crystal in our DFT code, with a search for lower electronic states (3 atoms): 4 s on 16 vCPUs (AMD EPYC).", "rev-vdW-DF2 single point of the bulk crystal in our DFT code, with a search for lower electronic states (3 atoms): 3 s on 16 vCPUs (AMD EPYC).", "RPBE single point of the bulk crystal in our DFT code, with a search for lower electronic states (3 atoms): 4 s on 16 vCPUs (AMD EPYC).", "HSE06-D3(BJ) single point of the bulk crystal in our DFT code, with a search for lower electronic states (3 atoms): 34 s on 16 vCPUs (AMD EPYC).", "ωB97M-V single point of the bulk crystal in our DFT code, with a search for lower electronic states (3 atoms): 17 s on one H200."]}